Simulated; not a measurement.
{"material": "Zr₂Ni on AlGaN₂(0001)", "family": "contacts to nitride semiconductors", "design": {"semiconductor": "AlGaN2", "face": "(0001)", "contact": "Zr2Ni"}, "name": "Zr₂Ni on AlGaN₂(0001)", "semiconductor": "AlGaN2", "semiconductor_face": "(0001)", "contact": "Zr2Ni", "contact_structure": "relaxed from COD 1539772", "contact_space_group": "I4/mcm", "spin": "none, so any magnetic order is left out", "terminating_element": null, "segregated_element": null, "method": "Periodic cells of alternating semiconductor and contact, each with two interfaces and its own orientation of the contact, which takes the strain. The learned potential PET-MAD chose each cell's endings and arrangement. Our DFT code then relaxed all but the semiconductor's middle in r²SCAN (PAW, 480 eV). A barrier joins r²SCAN's Fermi level to the bulk's HSE06 band edges through the electrostatic potential in that middle, with spin–orbit coupling in the valence edge. It is the named face's, and the interface energy is the mean of that face's and the opposite one's. The interface energy is against the bulk semiconductor and the strained contact, whose strain energy is the learned potential's, at the chemical potentials given, which are in the middle of any range that is left free, and against the pure element for any added atoms. That with no reservoir has each cell at the potentials that favour it least, of those that the two crystals allow with the difference between the two mixed elements held as given. A relaxation has settled once its forces are under 0.12 eV/Å and the next step promises under 0.03 eV, or once they are under 0.35 eV/Å and two steps have gained under 0.03 eV.", "check_against_measurements": {"summary": "This method failed its comparison with measurements on such contacts. Against published electron barriers of 13 contacts on GaN and AlN, it was 1.16 eV off (root mean square), though studies of n-type and p-type layers differ by more than that among themselves. Within one study, the difference between two contacts was 1.00 eV off, which is worse than the 0.42 eV of predicting none. AlGaN₂, BN, most compounds and interface energies are unchecked. That comparison came before the search was made to favour stoichiometric faces, and a rerun of most of its cases was still worse than predicting none. The calculated gaps of GaN and AlN are 3.15 and 5.61 eV, against a measured 3.43 (Liu et al., MRS Proceedings) and 6.02 (Physical Review B 82, 075208, 2010). So these values are this method's, and aren't known to be a real contact's.", "properties": {}}, "notes": ["across this face the ordered alloy is a stack of pure planes, and each face is tried with only three of its four endings, so which parent compound's layer the contact meets, and a surplus of up to a plane, needn't be a preference", "on this polar face the barrier is rough, as the potential's slope in the semiconductor's middle is followed in a straight line to the face", "every interface is clean and at 0 K; the search lets the outer 3 to 4 Å of each crystal mix, which for a reactive metal can take up most or all of the contact, as that may be only 11 Å thick", "the search is short and can miss the lowest arrangement, and the barriers have no image lowering or band bending", "the k-mesh is shifted to leave out the zone's centre, so states at a band's very edge aren't sampled; a negative barrier means that the Fermi level lies in the band, and its size is rough", "VASP supplied the band edges' small steps from the k-mesh to the true extrema, and the spin–orbit shift", "the two mixed elements' chemical potentials differ as the energies of formation of AlN and GaN do, or as nearly as the contact allows", "in choosing the cells, any more or less N than a stoichiometric face has was priced at whichever end of the semiconductor's range of chemical potentials favours it least", "AlGaN₂ is an ordered crystal, which stands for the alloy with equal parts", "the search could add or remove outer atoms, so the element that meets the contact needn't be the one that usually ends this face"], "caution": "Some of these results are doubtful; see the notes after them.", "electron_barrier_eV": 0.54, "hole_barrier_eV": 3.65, "hse06_band_gap_eV": 4.18, "interface_energy_J_per_m2": -1.09, "interface_energy_with_no_reservoir_J_per_m2": -0.14, "values_are": "means over the cells", "cells_without_a_result": 0, "barrier_standard_error_eV": 0.24, "barrier_standard_error_is": "from these cells' scatter", "chemical_potentials_against_the_elements_eV": {"Al": -2.6, "Ga": -0.65, "N": -0.65, "Zr": -0.23, "Ni": -0.47}, "cells": [{"contact_face": "(110)", "contact_strains_percent": [3.9, 3.1], "area_angstrom2": 25.7, "formula": "Al12Ga12N27Ni7Zr16", "electron_barrier_eV": 0.3, "hole_barrier_eV": 3.89, "interface_energy_J_per_m2": -1.03, "rough_electron_barrier_at_the_opposite_face_eV": 1.77, "depth_of_the_deepest_atom_whose_bonding_differs_from_the_bulks_angstrom": 5.0, "k_mesh": [6, 6, 1], "largest_force_eV_per_angstrom": 0.273, "relaxation_settled": true, "thickest_mixed_layer_angstrom": 2.4, "contact_atoms": 23, "contact_atoms_over_3.6_angstrom_from_the_semiconductors": 11, "structure_from_the_learned_potential": {"lattice_angstrom": [[0.0, 5.448, 0.0], [-4.718, -2.724, 0.0], [-1.703, 1.062, 39.851]], "species": ["Zr", "Zr", "Zr", "N", "N", "N", "Zr", "Ni", "Ga", "Ga", "Ga", "N", "N", "N", "Al", "Al", "Al", "N", "N", "N", "Ga", "Ga", "Ga", "N", "N", "N", "Al", "Al", "Al", "N", "N", "N", "Ga", "Ga", "Ga", "N", "N", "N", "Al", "Al", "Al", "N", "N", "N", "Ga", "Ga", "Ga", "Al", "Al", "N", "N", "N", "Al", "Zr", "N", "N", "N", "Zr", "Zr", "Zr", "Ni", "Ni", "Zr", "Zr", "Zr", "Zr", "Ni", "Ni", "Zr", "Zr", "Zr", "Zr", "Ni", "Ni"], "cartesian_positions_angstrom": [[-0.613, -0.2, -15.437], [-3.838, -0.321, -14.154], [-2.328, 2.511, -14.143], [-4.186, 1.624, -13.721], [-0.816, 1.24, -13.711], [-2.318, -1.181, -12.992], [-0.581, -0.189, -12.225], [-3.034, -1.653, -11.344], [-3.129, 1.833, -9.973], [-0.036, 1.838, -9.928], [-1.562, 4.484, -9.732], [-3.144, 1.816, -7.943], [-0.004, 1.82, -7.923], [-1.57, 4.538, -7.825], [-3.161, 0.014, -7.318], [-4.701, 2.731, -7.316], [-1.576, 2.703, -7.305], [-3.152, 0.005, -5.436], [0.006, 0.004, -5.435], [-1.576, 2.718, -5.428], [-4.718, -0.907, -4.753], [-1.574, 4.542, -4.765], [-3.148, 1.816, -4.75], [-4.718, -0.908, -2.798], [-1.573, 4.54, -2.798], [-3.145, 1.816, -2.798], [-3.145, 0.0, -2.226], [0.0, 0.0, -2.226], [-1.573, 2.724, -2.226], [-3.145, 0.0, -0.334], [0.0, 0.0, -0.334], [-1.573, 2.724, -0.334], [-4.718, -0.908, 0.334], [-1.573, 4.54, 0.334], [-3.145, 1.816, 0.334], [-4.718, -0.908, 2.3], [-1.573, 4.54, 2.3], [-3.145, 1.816, 2.3], [-3.145, 0.0, 2.872], [0.0, 0.0, 2.872], [-1.573, 2.724, 2.872], [-3.104, 0.014, 4.778], [-0.003, 0.001, 4.786], [-1.619, 2.736, 4.78], [-4.722, -0.888, 5.482], [-1.537, 4.537, 5.436], [-3.188, 1.813, 5.436], [-1.405, 2.394, 7.616], [-3.323, -0.331, 7.613], [-1.571, 4.33, 7.563], [-3.154, 1.607, 7.562], [-0.005, 1.561, 8.694], [-0.002, 5.076, 8.546], [0.005, 2.42, 10.568], [0.008, 4.538, 10.449], [-3.306, -1.027, 11.828], [-1.362, 1.693, 11.886], [-1.426, -0.396, 12.175], [-3.243, 2.341, 12.18], [-4.681, -0.51, 13.686], [-4.681, -3.282, 14.418], [-2.289, -1.856, 14.616], [-2.344, 0.851, 15.322], [-0.737, 3.553, 16.755], [-3.93, -1.865, 16.742], [-2.339, 0.841, 18.271], [-4.698, -3.242, 18.987], [-2.338, -1.882, 18.984], [-4.698, -0.519, 19.705], [-3.107, 2.181, 21.199], [-1.564, -0.492, 21.204], [-4.709, -0.522, 22.739], [-2.36, -1.849, 23.335], [-4.677, -3.278, 23.335]]}, "structure_relaxed_in_r2scan": {"lattice_angstrom": [[0.0, 5.448, 0.0], [-4.718, -2.724, 0.0], [-1.752, 1.054, 39.682]], "species": ["Zr", "Zr", "Zr", "N", "N", "N", "Zr", "Ni", "Ga", "Ga", "Ga", "N", "N", "N", "Al", "Al", "Al", "N", "N", "N", "Ga", "Ga", "Ga", "N", "N", "N", "Al", "Al", "Al", "N", "N", "N", "Ga", "Ga", "Ga", "N", "N", "N", "Al", "Al", "Al", "N", "N", "N", "Ga", "Ga", "Ga", "Al", "Al", "N", "N", "N", "Al", "Zr", "N", "N", "N", "Zr", "Zr", "Zr", "Ni", "Ni", "Zr", "Zr", "Zr", "Zr", "Ni", "Ni", "Zr", "Zr", "Zr", "Zr", "Ni", "Ni"], "cartesian_positions_angstrom": [[-0.572, -0.213, -15.495], [-3.792, -0.332, -14.105], [-2.299, 2.511, -14.08], [-4.162, 1.615, -13.705], [-0.775, 1.228, -13.722], [-2.291, -1.189, -12.935], [-0.565, -0.187, -12.236], [-2.987, -1.742, -11.298], [-3.147, 1.793, -9.943], [-0.001, 1.85, -9.939], [-1.563, 4.552, -9.72], [-3.154, 1.816, -7.912], [-0.012, 1.822, -7.913], [-1.579, 4.544, -7.81], [-3.171, 0.012, -7.319], [-4.709, 2.738, -7.32], [-1.583, 2.708, -7.319], [-3.155, 0.005, -5.42], [0.003, 0.006, -5.421], [-1.576, 2.719, -5.42], [-4.722, -0.906, -4.76], [-1.576, 4.542, -4.774], [-3.148, 1.817, -4.76], [-4.718, -0.908, -2.798], [-1.573, 4.54, -2.798], [-3.145, 1.816, -2.798], [-3.145, 0.0, -2.226], [0.0, 0.0, -2.226], [-1.573, 2.724, -2.226], [-3.145, 0.0, -0.334], [0.0, 0.0, -0.334], [-1.573, 2.724, -0.334], [-4.718, -0.908, 0.334], [-1.573, 4.54, 0.334], [-3.145, 1.816, 0.334], [-4.718, -0.908, 2.3], [-1.573, 4.54, 2.3], [-3.145, 1.816, 2.3], [-3.145, 0.0, 2.872], [0.0, 0.0, 2.872], [-1.573, 2.724, 2.872], [-3.099, 0.015, 4.768], [0.003, 0.008, 4.784], [-1.613, 2.739, 4.767], [-4.716, -0.878, 5.491], [-1.532, 4.537, 5.444], [-3.178, 1.814, 5.445], [-1.403, 2.414, 7.653], [-3.3, -0.311, 7.648], [-1.56, 4.345, 7.553], [-3.143, 1.619, 7.551], [0.01, 1.604, 8.688], [0.011, 5.113, 8.566], [0.02, 2.473, 10.598], [0.016, 4.572, 10.418], [-3.324, -0.988, 11.903], [-1.394, 1.738, 11.835], [-1.445, -0.354, 12.19], [-3.262, 2.348, 12.171], [-4.72, -0.421, 13.712], [-4.728, -3.277, 14.436], [-2.332, -1.834, 14.547], [-2.338, 0.792, 15.319], [-0.786, 3.466, 16.714], [-3.973, -1.939, 16.692], [-2.352, 0.794, 18.218], [-4.713, -3.305, 18.916], [-2.363, -1.93, 18.916], [-4.704, -0.565, 19.642], [-3.108, 2.135, 21.105], [-1.561, -0.53, 21.107], [-4.712, -0.564, 22.642], [-2.359, -1.88, 23.243], [-4.687, -3.297, 23.244]]}}, {"contact_face": "(100)", "contact_strains_percent": [3.9, -2.8], "area_angstrom2": 34.3, "formula": "Al16Ga15N36Ni6Zr19", "electron_barrier_eV": 0.78, "hole_barrier_eV": 3.41, "interface_energy_J_per_m2": -1.15, "rough_electron_barrier_at_the_opposite_face_eV": 1.62, "k_mesh": [6, 4, 1], "largest_force_eV_per_angstrom": 0.076, "relaxation_settled": true, "thickest_mixed_layer_angstrom": 2.0, "contact_atoms": 25, "contact_atoms_over_3.6_angstrom_from_the_semiconductors": 12, "structure_from_the_learned_potential": {"lattice_angstrom": [[0.0, 5.448, 0.0], [-6.291, 0.0, 0.0], [-0.943, 1.062, 35.556]], "species": ["Zr", "Zr", "Ni", "Ni", "Zr", "Zr", "Zr", "Zr", "N", "N", "N", "N", "Zr", "Ga", "Ga", "Ga", "N", "N", "N", "N", "Al", "Al", "Al", "Al", "N", "N", "N", "N", "Ga", "Ga", "Ga", "Ga", "N", "N", "N", "N", "Al", "Al", "Al", "Al", "N", "N", "N", "N", "Ga", "Ga", "Ga", "Ga", "N", "N", "N", "N", "Al", "Al", "Al", "Al", "N", "N", "N", "N", "Ga", "Ga", "Ga", "Ga", "Al", "Al", "N", "N", "N", "N", "Al", "Al", "N", "Zr", "N", "Zr", "N", "N", "Zr", "Zr", "Zr", "Zr", "Ni", "Ni", "Zr", "Zr", "Zr", "Zr", "Ni", "Ni", "Zr", "Zr"], "cartesian_positions_angstrom": [[-4.547, 0.943, -15.848], [-6.719, 3.647, -15.827], [-2.518, 5.031, -14.542], [-2.473, 2.303, -14.509], [-6.631, 0.869, -13.771], [-4.652, 3.618, -13.723], [-3.688, 0.878, -12.456], [-1.366, 3.716, -12.46], [-5.529, 5.038, -12.335], [-4.671, 2.367, -10.733], [-3.018, -0.014, -10.584], [-1.463, 2.791, -10.515], [-4.852, 4.414, -10.302], [-0.031, 1.586, -9.866], [-3.034, 1.842, -9.799], [-1.416, 4.704, -9.732], [-4.736, 4.53, -8.007], [-3.13, 1.815, -7.898], [-6.281, 1.823, -7.896], [-1.587, 4.54, -7.836], [-3.185, 5.429, -7.326], [-4.724, 2.742, -7.33], [-6.27, 5.448, -7.301], [-1.554, 2.719, -7.288], [-3.16, 5.448, -5.443], [-4.715, 2.73, -5.446], [0.005, 0.0, -5.425], [-1.572, 2.72, -5.419], [-4.72, 4.538, -4.75], [-6.284, 1.818, -4.755], [-1.578, 4.545, -4.761], [-3.15, 1.815, -4.758], [-4.718, 4.54, -2.798], [-6.291, 1.816, -2.798], [-1.573, 4.54, -2.798], [-3.145, 1.816, -2.798], [-3.145, 5.448, -2.226], [-4.718, 2.724, -2.226], [0.0, 0.0, -2.226], [-1.573, 2.724, -2.226], [-3.145, 5.448, -0.334], [-4.718, 2.724, -0.334], [0.0, 0.0, -0.334], [-1.573, 2.724, -0.334], [-4.718, 4.54, 0.334], [-6.291, 1.816, 0.334], [-1.573, 4.54, 0.334], [-3.145, 1.816, 0.334], [-4.718, 4.54, 2.3], [-6.291, 1.816, 2.3], [-1.573, 4.54, 2.3], [-3.145, 1.816, 2.3], [-3.145, 5.448, 2.872], [-4.718, 2.724, 2.872], [0.0, 0.0, 2.872], [-1.573, 2.724, 2.872], [-3.121, 5.439, 4.756], [-4.713, 2.724, 4.909], [-0.04, -0.009, 4.778], [-1.569, 2.746, 4.78], [-4.717, 4.63, 5.359], [-6.347, 1.785, 5.382], [-1.595, 4.533, 5.496], [-3.077, 1.774, 5.379], [-4.688, 2.749, 7.28], [0.016, 5.373, 8.006], [-4.704, 4.572, 7.336], [-3.134, 1.793, 7.388], [-6.278, 1.818, 7.423], [-1.639, 4.538, 7.496], [-1.603, 2.693, 8.003], [-3.236, 0.042, 8.135], [-1.41, 2.665, 9.84], [-5.828, 1.757, 10.131], [-3.312, 0.11, 10.035], [-1.394, 4.706, 10.388], [-4.426, 2.675, 11.385], [-0.275, 0.631, 11.758], [-2.421, 1.997, 11.709], [-4.406, 4.719, 11.721], [-5.516, 2.006, 13.185], [-1.263, 4.773, 13.339], [-3.451, 0.625, 14.128], [-3.389, 3.392, 14.268], [-1.388, 2.004, 15.382], [-5.452, 4.718, 15.396], [-2.381, 4.732, 16.491], [-4.469, 1.994, 16.464], [-0.279, 0.637, 17.546], [-0.285, 3.357, 17.547], [-4.47, 4.723, 18.66], [-2.386, 1.986, 18.649]]}, "structure_relaxed_in_r2scan": {"lattice_angstrom": [[0.0, 5.448, 0.0], [-6.291, 0.0, 0.0], [-1.225, 0.83, 35.408]], "species": ["Zr", "Zr", "Ni", "Ni", "Zr", "Zr", "Zr", "Zr", "N", "N", "N", "N", "Zr", "Ga", "Ga", "Ga", "N", "N", "N", "N", "Al", "Al", "Al", "Al", "N", "N", "N", "N", "Ga", "Ga", "Ga", "Ga", "N", "N", "N", "N", "Al", "Al", "Al", "Al", "N", "N", "N", "N", "Ga", "Ga", "Ga", "Ga", "N", "N", "N", "N", "Al", "Al", "Al", "Al", "N", "N", "N", "N", "Ga", "Ga", "Ga", "Ga", "Al", "Al", "N", "N", "N", "N", "Al", "Al", "N", "Zr", "N", "Zr", "N", "N", "Zr", "Zr", "Zr", "Zr", "Ni", "Ni", "Zr", "Zr", "Zr", "Zr", "Ni", "Ni", "Zr", "Zr"], "cartesian_positions_angstrom": [[-4.481, 0.878, -15.78], [-6.598, 3.579, -15.793], [-2.424, 4.973, -14.552], [-2.393, 2.244, -14.529], [-6.57, 0.811, -13.736], [-4.547, 3.618, -13.733], [-3.561, 0.84, -12.507], [-1.306, 3.622, -12.486], [-5.553, 4.952, -12.31], [-4.67, 2.384, -10.673], [-3.015, 0.022, -10.516], [-1.456, 2.805, -10.481], [-4.827, 4.417, -10.347], [-0.019, 1.612, -9.853], [-3.035, 1.849, -9.786], [-1.418, 4.709, -9.74], [-4.741, 4.53, -7.99], [-3.127, 1.817, -7.868], [-6.281, 1.814, -7.871], [-1.584, 4.54, -7.82], [-3.186, 5.428, -7.335], [-4.719, 2.745, -7.338], [-6.27, 5.44, -7.312], [-1.554, 2.721, -7.291], [-3.158, 5.447, -5.431], [-4.714, 2.73, -5.434], [0.006, -0.001, -5.415], [-1.568, 2.721, -5.406], [-4.719, 4.538, -4.757], [-6.282, 1.816, -4.762], [-1.576, 4.545, -4.768], [-3.148, 1.814, -4.766], [-4.718, 4.54, -2.798], [-6.291, 1.816, -2.798], [-1.573, 4.54, -2.798], [-3.145, 1.816, -2.798], [-3.145, 5.448, -2.226], [-4.718, 2.724, -2.226], [0.0, 0.0, -2.226], [-1.573, 2.724, -2.226], [-3.145, 5.448, -0.334], [-4.718, 2.724, -0.334], [0.0, 0.0, -0.334], [-1.573, 2.724, -0.334], [-4.718, 4.54, 0.334], [-6.291, 1.816, 0.334], [-1.573, 4.54, 0.334], [-3.145, 1.816, 0.334], [-4.718, 4.54, 2.3], [-6.291, 1.816, 2.3], [-1.573, 4.54, 2.3], [-3.145, 1.816, 2.3], [-3.145, 5.448, 2.872], [-4.718, 2.724, 2.872], [0.0, 0.0, 2.872], [-1.573, 2.724, 2.872], [-3.132, 5.449, 4.756], [-4.715, 2.723, 4.763], [-0.019, -0.006, 4.778], [-1.571, 2.732, 4.787], [-4.707, 4.554, 5.394], [-6.283, 1.813, 5.423], [-1.593, 4.541, 5.474], [-3.149, 1.806, 5.428], [-4.697, 2.811, 7.928], [0.018, 5.403, 7.943], [-4.704, 4.578, 7.322], [-3.172, 1.808, 7.376], [-6.275, 1.806, 7.4], [-1.632, 4.521, 7.509], [-1.604, 2.642, 7.949], [-3.245, 0.054, 8.111], [-1.498, 2.503, 9.801], [-5.924, 1.721, 10.214], [-3.297, 0.02, 10.037], [-1.41, 4.51, 10.304], [-4.431, 2.42, 11.707], [-0.33, 0.337, 11.766], [-2.478, 1.73, 11.67], [-4.528, 4.466, 11.545], [-5.671, 1.661, 13.266], [-1.348, 4.471, 13.327], [-3.58, 0.228, 14.093], [-3.51, 3.069, 14.178], [-1.581, 1.668, 15.355], [-5.577, 4.376, 15.395], [-2.545, 4.38, 16.419], [-4.628, 1.651, 16.398], [-0.458, 0.326, 17.486], [-0.451, 3.038, 17.48], [-4.626, 4.432, 18.57], [-2.601, 1.677, 18.557]]}}], "notes_on_the_results": {"notes": ["in cells 1 and 2 one or more of the contact's atoms have at least four N neighbours, as in their nitride, which the mixed layer's thickness can miss; the barrier is that of this reacted interface", "in cells 1 and 2 the two interfaces together hold much more N than the semiconductor's formula gives, as the search could add and remove atoms; a real contact with less N to draw on could have another barrier", "in all of its cells the two crystals have mixed, so the interface isn't abrupt: the barrier there is that of the mixed layer found, and not of the contact's own crystal and face, and the interface energy includes the heat of that reaction, as far as this thin cell and short search let it go", "the search could add or remove atoms at the chemical potentials given, as if from a reservoir, and the interface energy includes what that gained; had the two crystals been their only source, with pure elements left over or the alloy's proportions shifted, the same cells would give −0.14 J/m², or less if those elements reacted in turn"]}, "run_times": ["structure search with the learned potential PET-MAD, 4 runs (74 to 138 atoms): 342 to 625 s each on 16 vCPUs (Intel Xeon).", "r²SCAN relaxation in our DFT code, 2 runs (74 to 92 atoms): 193 to 211 s each on 16 vCPUs (AMD EPYC).", "r²SCAN single point in our DFT code (74 atoms): 214 s on 16 vCPUs (Intel Xeon).", "r²SCAN single point in our DFT code (92 atoms): 82 s on 16 vCPUs (AMD EPYC)."]}